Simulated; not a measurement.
{"formula": "CuCdF4", "space_group": "I4/mcm", "property": "dielectric response", "method": {"name": "r²SCAN finite displacements for the vibrations and the Born charges, by forces and Berry phases, and HSE06 perturbation theory for the electronic permittivity, at 0 K, in its magnetic order", "program": "dft", "known_error": "In our tests of this method on magnetic insulators in which HSE06 gave a value, most of them with a U, the electronic permittivity was typically 5% from the measured one (12 crystals, whose mean errors reached 10%), and the static one typically 7% (15, many measured at room temperature, whose mean errors reached 21%)."}, "notes": ["Perturbation theory here doesn't take r²SCAN with spin, so the electronic permittivity is HSE06's, on the same structure.", "The indices and the reflectance, at normal incidence, hold well below the gap and above the vibrations, and the polarisability is by Clausius and Mossotti's relation. A single permittivity is a mean over directions, and the single index and the reflectance follow from the mean electronic permittivity. The principal indices are listed lowest first, and the birefringence is their spread.", "Tensors have x along a and y in the plane of a and b, and a Born tensor is that of the atom at its site's listed position, with a row for each direction of the field.", "The listed frequencies are harmonic, at Γ and transverse, with each degenerate set given once. Stability away from Γ wasn't calculated.", "The remaining notes are on the crystal's structure and ground state.", "r²SCAN can choose the wrong magnetic order, or give one to a crystal that really has none."], "caution": "The crystal's structure or ground state is in some doubt; see the notes after the results.", "values": {"static_permittivity": 6.92, "electronic_permittivity": 2.51, "ionic_permittivity": 4.42, "refractive_index": 1.58, "principal_refractive_indices": [1.576, 1.576, 1.599], "birefringence": 0.023, "reflectance_below_the_gap": 0.051, "electronic_polarisability_Å3_per_formula_unit": 5.83, "static_permittivity_tensor": [[7.2, 0, 0], [0, 7.2, 0], [0, 0, 6.37]], "electronic_permittivity_tensor": [[2.48, 0, 0], [0, 2.48, 0], [0, 0, 2.56]], "born_charges_e": [{"site": "Cu", "mean": 2.03, "tensor": [[1.88, 0.43, 0], [0.43, 1.88, 0], [0, 0, 2.33]]}, {"site": "Cd", "mean": 2.51, "tensor": [[2.55, 0, 0], [0, 2.55, 0], [0, 0, 2.44]]}, {"site": "F", "mean": -1.14, "tensor": [[-1.11, -0.03, -0.27], [-0.03, -1.11, -0.27], [-0.27, -0.27, -1.19]]}], "infrared_active_frequencies_cm-1": [118, 147, 175, 207, 243, 323, 457, 465], "permittivity_that_each_adds": [0.5, 1.42, 0.72, 0.19, 0.42, 0.54, 0.36, 0.26], "other_optical_frequencies_cm-1": [92, 97, 105, 168, 177, 184, 236, 240, 255, 270, 328, 369, 404, 465, 504, 504], "highest_polar_longitudinal_frequency_cm-1": 557}, "structure": {"cell": {"a": 5.333, "c": 10.272}, "sites": [["Cu", "4d", 0, 0.5, 0], ["Cd", "4a", 0, 0, 0.25], ["F", "16l", 0.1815, 0.6815, 0.1277]], "relaxed_in": "r²SCAN", "starting_structure": "a measured one from the Crystallography Open Database"}, "ground_state": {"method": "r²SCAN", "program": "dft", "energy_above_hull_meV_per_atom": 0, "magnetic_order": "antiferromagnetic"}, "notes_on_the_results": {"notes": ["Of the 4.42 that the ions add to the mean permittivity, 1.42 comes from the vibration at 147 cm⁻¹ (kinetic energy 44% Cd, 33% F and 24% Cu), 0.72 from that at 175 cm⁻¹ (85% F and 12% Cd) and 0.54 from that at 323 cm⁻¹ (91% F). The lowest vibration that adds 0.1 or more is at 118 cm⁻¹ (85% Cu), and adds 0.50. The polar vibrations' mean frequency, weighted by what each adds and taken over inverse squares, is 175 cm⁻¹.", "The lowest optical vibration's kinetic energy is 57% F and 43% Cu, and the highest one's 100% F.", "The structure's symmetry forbids piezoelectricity.", "For comparison, the crystal was relaxed again and calculated wholly in PBEsol, with a U of 7 eV on Cu. Its volume there is 0.1% smaller. Its gap on the k-mesh is then 3.39 eV. That gives a mean electronic permittivity of 2.90 and a static one of 8.14, with the lowest vibration at 80 cm⁻¹. That relaxation, and any run in PBEsol with phonons or Berry phases, count in this record's times, but not in its values.", "The remaining notes are on the crystal's structure and ground state.", "Without a U, the gap in r²SCAN of a compound with moments on an open d shell can be several times too narrow."]}, "run_times": {"this_property": ["r²SCAN finite-difference Γ-point phonons with their ground state (24 atoms, 75 k-points, spin-polarised): 2.5 min on 16 vCPUs (Intel Xeon).", "r²SCAN single point with Berry-phase polarisation, 9 runs (24 atoms, 108 k-points, spin-polarised): 12 to 66 s each on 16 vCPUs, summing to 4.7 min.", "HSE06 single point (24 atoms, 16 k-points, spin-polarised): 21 s on 16 vCPUs (AMD EPYC).", "HSE06 DFPT permittivity and Born charges with their ground state (24 atoms, 16 k-points, further k-points of its own for the field's response, spin-polarised): 4.6 min on 32 vCPUs (AMD EPYC).", "PBEsol+U single point, 5 runs (24 atoms, spin-polarised): from 8 s (16 k-points, light settings) to 24 s (128 k-points) on 4 vCPUs (AMD EPYC), summing to 63 s.", "PBEsol+U search for the lowest filling of the orbitals, 2 runs (24 atoms, 8 k-points, spin-polarised, light settings): 6 to 19 s each on 4 vCPUs (AMD EPYC).", "PBEsol+U relaxation (24 atoms, 36 k-points, spin-polarised, 5 steps): 11 s on 16 vCPUs (AMD EPYC).", "PBEsol+U single point with band energies, 2 runs (24 atoms, 128 k-points, spin-polarised): 13 s (bands at 15 k-points) and 14 s (bands at 44 k-points) on 16 vCPUs (AMD EPYC).", "PBEsol+U DFPT Γ-point phonons, permittivity and Born charges with their ground state (24 atoms, 36 k-points, further k-points of its own for the field's response, spin-polarised): 65 s on 16 vCPUs (AMD EPYC).", "Together these used 5.0 vCPU-hours."]}}